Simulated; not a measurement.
{"formula": "La5SbS4", "space_group": "Immm", "property": "Bader charges", "method": {"name": "r²SCAN+rVV10, with Bader's analysis of the density", "program": "our DFT code", "known_error": "In our tests on over 100 crystals, our DFT code's and VASP's mean charges of an element differed by 0.01 e in the median, and by about 0.3 e at most, in perchlorates, where our DFT code's match a calculation with all the electrons."}, "notes": ["Sites are numbered by element in the order of the structure's list, and are given only where an element's atoms differ by 0.05 e or more.", "A Bader charge is not an oxidation state: in a salt it's usually smaller, and in an alloy it also counts how the atoms share the space.", "Our own script averages the atoms' charges, and gives any maximum of the density on a bond between two like atoms of a non-metal or metalloid to those atoms.", "Electrons between the atoms, as in an electride, count as an atom's unless the density has a maximum there.", "The values leave out spin–orbit coupling."], "structure": {"cell": {"a": 4.242, "b": 6.04, "c": 21.205}, "sites": [["La", "2a", 0, 0, 0], ["La", "4i", 0, 0, 0.1997], ["La", "4i", 0, 0, 0.3901], ["Sb", "2d", 0.5, 0, 0.5], ["S", "4j", 0.5, 0, 0.1013], ["S", "4j", 0.5, 0, 0.2954]], "relaxed_in": "r²SCAN+rVV10", "starting_structure": "a calculated one from the Alexandria database"}, "values": {"mean_charges_e": {"La": 1.58, "Sb": -1.66, "S": -1.56}, "charges_of_unlike_sites_e": {"S1": -1.53, "S2": -1.59}, "mean_basin_volumes_Å3": {"La": 23.1, "Sb": 39.3, "S": 29.2}}, "ground_state": {"method": "r²SCAN+rVV10", "program": "our DFT code", "energy_above_hull_meV_per_atom": 49, "magnetic_order": "none"}, "run_times": {"this_property": ["Our DFT code, r²SCAN+rVV10 single point with Bader charges (10 atoms, 336 k-points): 9 s on 16 vCPUs (AMD EPYC)."]}}